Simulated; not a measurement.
{"material": "amorphous SiO₂/largely crystalline HfO₂ with an oxide layer of 75% Ga and 25% W", "family": "dipole layers between amorphous silica and largely crystalline hafnia", "design": {"dopant": "W", "codopant": "Ga", "share": 75}, "added_cations_1e14_per_cm2": {"Ga": 5.44, "W": 1.81}, "method": "Learned potentials made this structure. NEP89 quenched the two films, and PET-MAD relaxed them, and then, with every mass set to 25 u, melted the middle of the stack at 5000 K, held it at 3200 K for 4.5 ps, cooled it to 1400 K in 9 ps and then to 100 K, and relaxed it. r²SCAN at 500 eV (PAW, Γ point, dipole correction) then relaxed it for up to 12 steps, towards 0.12 eV/Å. Atoms tagged 0 stayed where the potentials put them, and those tagged 2 moved as one body. The undoped stacks' and crystalline oxides' values were calculated beforehand in the DFT code, with the same PAW files. A threshold shift is the vacuum step of a blank, which is the same stack with a layer of HfO₂, less this stack's.", "check_against_measurements": "This method missed its check: for six elements, differences between mean shifts were 0.32 V off, where 0.25 was allowed and predicting no change gives 0.44. That supports a large change's direction, and not its size. The other quantities are unchecked. No measured shift was compared for Ga. No measured shift was compared for W.", "limits": "There is no silicon channel, gate metal or fixed charge, and the layer was put at the interface by hand. The potentials have no explicit long-range electrostatics. PET-MAD's energies favour large dipoles more than r²SCAN's do, so it probably exaggerates differences between layers. The slab's free faces can set its gap. The melt's height is fixed by an assumed volume for each oxide, which the added thickness mostly repeats.", "note": "This is one small glass. Its step scatters from glass to glass by 0.6 to 1.2 V, depending on the layer, so only the mean of many is a prediction. A state's shares are as the DFT code divides it among the atoms, and another division would give other shares.", "zero_of_the_shifts": "The blank only adds HfO₂ to HfO₂, which should shift nothing, yet its vacuum step lies 0.26 ± 0.05 V from that of the stack with no layer, for an unknown cause. So the zero of these shifts is unsure by about that much, and those from the blank were mostly more negative than the measured ones.", "threshold_shift_of_all_cells_V": {"mean": 0.185, "standard_error": 0.071, "cells": 127, "mean_from_the_stack_with_no_layer": 0.453}, "r2SCAN": {"vacuum_step_hafnia_less_silica_eV": -2.646, "slab_gap_eV": 3.274, "highest_filled_state_shares": {"Si": 0.03, "O": 0.97, "Hf": 0.0, "W": 0.0, "Ga": 0.0}, "lowest_empty_state_shares": {"Si": 0.01, "O": 0.39, "Hf": 0.03, "W": 0.54, "Ga": 0.03}, "threshold_shift_V": 0.342, "largest_force_left_eV_per_angstrom": 0.112, "dopants": {"Ga": {"effective_coordination_number": 4.1, "oxygen_bond_angstrom": 1.873, "share_of_its_oxygens_on_Si": 0.25, "share_of_its_oxygens_on_Hf": 0.6}, "W": {"effective_coordination_number": 4.65, "oxygen_bond_angstrom": 1.834, "share_of_its_oxygens_on_Si": 0.4, "share_of_its_oxygens_on_Hf": 0.3}}, "Si_O_Si_bridges": 40, "oxygens_on_one_Si": 16, "O_O_bonds": 0}, "structure_from_the_learned_potentials": {"cell_angstrom": [10.5, 10.5, 29.0], "elements": "Si O Si Si Si O O Si O O Si O O O O O Si O Si O O O O Si O Si Si O O O O Si O O O Si Si Si O O O Si Si Si Si O Si O O O O O O Si O O Si O O O O O O O O O Si O O Si O O Hf Hf O O O O Hf O Hf O O O O O O O Hf O O O O Hf Hf O O O Hf Hf O O Hf Hf O O O Hf O O O O O O O Hf Hf O Hf O O O O O O O O Hf O Hf O Hf Hf O O Hf O Hf O Hf O Hf Hf O W O O O Ga O W O O Ga O O O O O O O O O Ga Ga Ga Ga", "tags": "00010100000110000111010101100011010000111011011010101100001101001110101121222121112211121121222212212221221122112221221111221112121121122122111111111111111111111111111", "positions_angstrom": [[4.517, 4.554, 6.093], [3.075, 4.313, 6.787], [4.161, 9.939, 6.11], [6.462, 8.459, 11.772], [8.043, 7.101, 6.176], [4.352, 0.735, 10.103], [4.951, 3.144, 5.437], [3.866, 0.668, 8.591], [1.1, 3.578, 8.453], [8.564, 9.489, 8.542], [5.426, 1.963, 6.454], [9.14, 0.323, 11.042], [9.504, 6.222, 11.672], [9.339, 2.092, 8.182], [1.422, 2.11, 6.346], [8.844, 5.83, 5.58], [1.598, 0.598, 6.927], [2.347, 1.756, 14.219], [1.481, 2.654, 13.231], [7.759, 8.636, 10.808], [9.036, 8.365, 6.238], [4.348, 5.148, 11.414], [6.899, 2.22, 7.019], [9.726, 7.277, 16.994], [2.257, 0.732, 8.405], [5.85, 5.633, 11.06], [8.99, 9.443, 10.137], [7.51, 6.721, 7.674], [4.508, 1.939, 7.808], [8.569, 0.456, 6.285], [1.637, 7.553, 12.068], [1.166, 8.943, 11.393], [5.689, 4.797, 7.2], [2.963, 5.942, 13.585], [2.621, 10.382, 5.891], [6.006, 6.187, 7.972], [9.541, 4.578, 6.295], [8.461, 1.982, 6.8], [6.301, 6.854, 12.021], [5.768, 6.123, 9.535], [10.496, 8.768, 10.261], [9.264, 9.726, 7.075], [3.555, 4.701, 12.724], [1.829, 7.121, 13.618], [1.624, 3.633, 6.9], [8.809, 5.0, 13.809], [9.91, 0.508, 12.487], [5.227, 0.574, 5.639], [6.929, 4.442, 11.208], [0.638, 4.596, 6.036], [2.453, 3.585, 12.309], [5.017, 7.252, 7.252], [0.707, 3.783, 14.128], [4.037, 10.144, 11.262], [9.304, 4.631, 7.929], [4.519, 5.859, 5.102], [5.155, 7.275, 5.625], [0.322, 10.137, 7.119], [5.082, 8.924, 11.058], [2.527, 9.646, 10.894], [6.736, 7.377, 5.241], [6.599, 9.257, 13.158], [4.384, 8.617, 5.204], [4.37, 9.854, 7.75], [8.742, 7.761, 13.733], [9.72, 3.569, 10.369], [9.454, 6.425, 13.264], [8.979, 3.137, 5.778], [4.23, 0.322, 12.68], [10.008, 3.449, 8.814], [0.282, 1.889, 12.474], [0.423, 6.383, 14.017], [3.674, 2.781, 22.377], [1.568, 6.726, 19.522], [8.918, 1.37, 21.892], [3.676, 1.408, 23.852], [1.927, 3.899, 22.075], [3.817, 10.357, 20.062], [0.176, 2.784, 22.373], [7.163, 2.405, 20.156], [5.558, 0.914, 19.78], [2.215, 9.956, 18.155], [5.423, 1.37, 21.891], [3.672, 6.668, 23.823], [0.174, 10.413, 19.863], [0.047, 7.726, 20.276], [5.147, 5.893, 15.485], [1.929, 9.155, 22.063], [5.587, 6.508, 19.784], [5.166, 4.758, 18.746], [7.175, 4.229, 23.896], [0.695, 7.178, 17.671], [3.671, 4.226, 23.898], [0.178, 8.039, 22.344], [5.423, 5.377, 23.461], [8.923, 3.896, 22.081], [1.905, 2.265, 18.36], [3.681, 9.465, 23.882], [8.928, 0.114, 23.469], [2.128, 9.752, 16.111], [5.423, 3.896, 22.086], [0.177, 4.229, 23.89], [7.178, 8.035, 22.348], [3.584, 3.458, 18.509], [0.174, 6.668, 23.815], [5.42, 6.624, 21.869], [3.859, 2.446, 20.213], [8.901, 6.226, 19.884], [5.432, 9.153, 22.066], [1.927, 6.628, 21.865], [5.416, 10.022, 18.073], [5.497, 2.051, 15.11], [7.172, 1.411, 23.853], [0.179, 9.466, 23.882], [0.177, 1.41, 23.843], [9.112, 1.022, 19.847], [3.679, 8.036, 22.345], [7.172, 6.669, 23.824], [7.023, 3.768, 18.632], [3.616, 7.541, 19.87], [9.348, 1.987, 18.082], [8.943, 0.374, 13.784], [8.919, 6.625, 21.866], [7.181, 9.466, 23.887], [8.877, 4.529, 18.507], [2.274, 4.879, 18.832], [6.436, 8.636, 15.906], [1.926, 5.377, 23.454], [9.021, 2.827, 15.525], [7.172, 2.782, 22.379], [0.145, 2.497, 20.301], [7.317, 8.936, 17.836], [8.924, 5.376, 23.456], [3.936, 0.181, 15.802], [7.136, 7.772, 20.236], [5.43, 0.114, 23.47], [1.931, 1.372, 21.89], [0.31, 3.71, 18.678], [8.927, 9.154, 22.064], [1.93, 0.114, 23.468], [5.481, 2.105, 18.088], [1.931, 0.805, 19.756], [7.935, 9.306, 14.591], [5.885, 7.398, 18.017], [5.222, 4.078, 15.486], [7.6, 0.289, 16.437], [7.485, 10.397, 19.358], [3.487, 8.164, 16.948], [5.647, 0.824, 16.593], [0.509, 9.817, 12.59], [9.925, 4.325, 15.282], [0.198, 5.265, 20.004], [7.132, 5.194, 20.118], [3.804, 9.05, 18.607], [0.544, 4.147, 16.693], [6.696, 3.949, 16.516], [9.112, 8.667, 16.37], [9.342, 5.975, 16.103], [0.448, 0.306, 16.079], [3.79, 3.707, 16.435], [8.619, 7.323, 18.229], [2.096, 8.335, 14.643], [4.689, 3.968, 13.686], [8.674, 4.723, 11.187], [4.065, 1.185, 14.209], [5.047, 7.514, 16.313], [9.373, 1.145, 16.401]]}, "structure_after_r2SCAN": {"cell_angstrom": [10.5, 10.5, 29.0], "elements": "Si O Si Si Si O O Si O O Si O O O O O Si O Si O O O O Si O Si Si O O O O Si O O O Si Si Si O O O Si Si Si Si O Si O O O O O O Si O O Si O O O O O O O O O Si O O Si O O Hf Hf O O O O Hf O Hf O O O O O O O Hf O O O O Hf Hf O O O Hf Hf O O Hf Hf O O O Hf O O O O O O O Hf Hf O Hf O O O O O O O O Hf O Hf O Hf Hf O O Hf O Hf O Hf O Hf Hf O W O O O Ga O W O O Ga O O O O O O O O O Ga Ga Ga Ga", "tags": "00010100000110000111010101100011010000111011011010101100001101001110101121222121112211121121222212212221221122112221221111221112121121122122111111111111111111111111111", "positions_angstrom": [[4.517, 4.554, 6.093], [3.075, 4.313, 6.787], [4.161, 9.939, 6.11], [6.31, 8.216, 11.636], [8.043, 7.101, 6.176], [4.257, 0.614, 10.138], [4.951, 3.144, 5.437], [3.866, 0.668, 8.591], [1.1, 3.578, 8.453], [8.564, 9.489, 8.542], [5.426, 1.963, 6.454], [8.952, 0.011, 11.163], [9.273, 6.067, 11.665], [9.339, 2.092, 8.182], [1.422, 2.11, 6.346], [8.844, 5.83, 5.58], [1.598, 0.598, 6.927], [2.173, 1.47, 14.19], [1.315, 2.368, 13.2], [7.61, 8.354, 10.666], [9.036, 8.365, 6.238], [4.236, 4.823, 11.338], [6.899, 2.22, 7.019], [9.481, 6.809, 16.993], [2.257, 0.732, 8.405], [5.712, 5.407, 11.006], [8.868, 9.225, 10.126], [7.51, 6.721, 7.674], [4.508, 1.939, 7.808], [8.569, 0.456, 6.285], [1.571, 7.293, 11.966], [1.065, 8.69, 11.327], [5.689, 4.797, 7.2], [2.812, 5.58, 13.469], [2.621, 10.382, 5.891], [6.006, 6.187, 7.972], [9.541, 4.578, 6.295], [8.461, 1.982, 6.8], [6.092, 6.636, 11.997], [5.72, 6.017, 9.524], [10.358, 8.53, 10.241], [9.264, 9.726, 7.075], [3.419, 4.337, 12.624], [1.715, 6.788, 13.497], [1.624, 3.633, 6.9], [8.728, 4.62, 13.725], [9.775, 0.168, 12.571], [5.227, 0.574, 5.639], [6.804, 4.226, 11.143], [0.638, 4.596, 6.036], [2.271, 3.254, 12.22], [5.017, 7.252, 7.252], [0.606, 3.518, 14.135], [3.888, 9.899, 11.156], [9.304, 4.631, 7.929], [4.519, 5.859, 5.102], [5.155, 7.275, 5.625], [0.322, 10.137, 7.119], [4.96, 8.713, 10.894], [2.384, 9.415, 10.75], [6.736, 7.377, 5.241], [6.492, 9.037, 13.014], [4.384, 8.617, 5.204], [4.37, 9.854, 7.75], [8.483, 7.35, 13.846], [9.732, 3.51, 10.377], [9.293, 6.117, 13.264], [8.979, 3.137, 5.778], [3.999, -0.112, 12.66], [10.008, 3.449, 8.814], [0.056, 1.602, 12.543], [0.282, 6.147, 13.925], [3.427, 2.112, 22.353], [1.321, 6.135, 19.471], [8.67, 0.701, 21.868], [3.429, 0.74, 23.827], [1.68, 3.23, 22.051], [3.594, 9.747, 20.056], [-0.072, 2.116, 22.348], [6.912, 1.797, 20.128], [5.31, 0.327, 19.739], [1.99, 9.404, 18.15], [5.176, 0.702, 21.867], [3.425, 6.0, 23.798], [-0.053, 9.816, 19.838], [-0.205, 7.099, 20.259], [4.914, 5.379, 15.466], [1.682, 8.487, 22.039], [5.332, 5.927, 19.748], [4.887, 4.18, 18.76], [6.928, 3.561, 23.871], [0.455, 6.694, 17.654], [3.424, 3.558, 23.873], [-0.07, 7.37, 22.319], [5.176, 4.708, 23.437], [8.676, 3.227, 22.056], [1.66, 1.683, 18.315], [3.433, 8.796, 23.857], [8.68, -0.554, 23.445], [1.936, 9.241, 16.099], [5.175, 3.228, 22.061], [-0.07, 3.56, 23.866], [6.93, 7.367, 22.323], [3.327, 2.881, 18.456], [-0.073, 6.0, 23.791], [5.173, 5.955, 21.845], [3.6, 1.825, 20.167], [8.641, 5.623, 19.839], [5.185, 8.485, 22.042], [1.68, 5.96, 21.841], [5.169, 9.486, 18.025], [5.273, 1.578, 15.062], [6.925, 0.742, 23.828], [-0.068, 8.798, 23.857], [-0.071, 0.741, 23.818], [8.89, 0.422, 19.789], [3.432, 7.368, 22.321], [6.925, 6.0, 23.8], [6.751, 3.186, 18.612], [3.369, 6.947, 19.863], [9.152, 1.376, 18.003], [8.86, -0.044, 13.912], [8.672, 5.956, 21.842], [6.934, 8.797, 23.862], [8.61, 3.919, 18.468], [2.039, 4.298, 18.809], [6.17, 8.137, 15.835], [1.679, 4.708, 23.43], [8.854, 2.361, 15.426], [6.925, 2.114, 22.354], [-0.105, 1.892, 20.267], [7.072, 8.399, 17.774], [8.677, 4.708, 23.432], [3.691, -0.265, 15.774], [6.896, 7.137, 20.237], [5.182, -0.554, 23.446], [1.683, 0.704, 21.866], [0.048, 3.107, 18.62], [8.68, 8.485, 22.04], [1.683, -0.554, 23.443], [5.231, 1.552, 18.054], [1.699, 0.228, 19.724], [7.649, 8.919, 14.563], [5.645, 6.859, 17.988], [4.995, 3.568, 15.437], [7.328, -0.185, 16.369], [7.258, 9.797, 19.317], [3.249, 7.625, 16.935], [5.4, 0.319, 16.542], [0.436, 9.532, 12.572], [9.731, 3.885, 15.25], [-0.054, 4.668, 19.926], [6.874, 4.598, 20.078], [3.569, 8.477, 18.595], [0.316, 3.69, 16.687], [6.45, 3.434, 16.503], [8.848, 8.226, 16.438], [9.135, 5.528, 16.054], [0.275, -0.204, 16.036], [3.563, 3.205, 16.399], [8.356, 6.756, 18.206], [2.036, 7.952, 14.559], [4.49, 3.544, 13.616], [8.539, 4.523, 11.168], [3.816, 0.748, 14.174], [4.807, 6.997, 16.277], [9.166, 0.623, 16.251]]}, "run_times": ["melt and quench of 2 cells with the learned potential PET-MAD, 64 runs (167 atoms): 2,090 to 6,713 s each on 4 vCPUs (AMD EPYC, Intel Xeon).", "r²SCAN relaxation, 127 runs (167 atoms): 114 to 1,337 s each on 16 vCPUs (AMD EPYC, Intel Xeon).", "HSE06 single point, 4 runs (167 atoms): 432 to 1,443 s each on 16 vCPUs (AMD EPYC, Intel Xeon)."]}